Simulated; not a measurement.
{"formula": "Sr2CuZn4Ge3", "space_group": "P-4m2", "property": "orbital make-up of the electronic states", "method": {"name": "r²SCAN, with Löwdin's projections of the states", "program": "our DFT code", "known_error": "In our tests on 61 crystals, our DFT code and VASP agreed within 0.05 eV on a centre and 1 point on a share nine times in ten, but another choice of orbitals often changes a share by 10 to 60% of itself, and typically moves a centre by 0.1 eV, or by 0.3 for an early metal's d and 0.7 for a metal's p."}, "notes": ["Our DFT code projects the states on free atoms' orbitals, made orthogonal by Löwdin's method, and our own script averages over energy, so counts and shares are approximate.", "A shell's centre is the mean energy of the middle 80% of its filled states, over all its element's atoms, and its marks are the means around their 10% and 90% points. Its count includes its share of the bonds, so a formally empty shell has one too.", "In our tests against measurement (in arXiv:1505.05245 and arXiv:2007.11150), r²SCAN put the d states of Zn and Cd 1.6 to 3.2 eV too high.", "Energies are from the Fermi level, and states are counted down to −12 eV, or −17 for Zn 3d, Ge 4s and Ge 4p. A shell may have gaps between its marks, so its centre is a mean and needn't be a level. Weight in a distant band can pull a mark far out, and the centre too.", "Densities of states are of both spins, and are converged to about 5%, except beside narrow peaks and in dips. Those at the Fermi level are averaged over about 0.1 eV, so beside a steep edge they take in its tail.", "The rest of the states lies in shells that aren't named, such as most elements' outer s, or in no orbital, as between the atoms. Most metals' empty p shells aren't projected on, so their neighbours' counts and shares take in part of that weight.", "The empty d shell of Sr is projected on for the shares, and not for the counts.", "The d shell of Sr is wide enough to take in part of the neighbours' states, so its weight at the Fermi level can be too high."], "values": {"filled_shells": {"Cu 3d": {"electrons_per_atom": 9.8, "centre_eV": -2.85, "lower_mark_eV": -3.5, "upper_mark_eV": -2.2}, "Zn 3d": {"electrons_per_atom": 10.0, "centre_eV": -7.62, "lower_mark_eV": -7.9, "upper_mark_eV": -7.3}, "Ge 4s": {"electrons_per_atom": 1.7, "centre_eV": -8.71, "lower_mark_eV": -10.3, "upper_mark_eV": -3.7}, "Ge 4p": {"electrons_per_atom": 4.0, "centre_eV": -2.76, "lower_mark_eV": -6.0, "upper_mark_eV": -0.8}}, "states_at_the_fermi_level_per_eV_per_atom": 0.27, "mean_states_per_eV_per_atom_in_ranges_from_the_fermi_level": {"−1.5 to 0 eV": 0.35, "−0.3 to 0 eV": 0.37, "0 to 0.3 eV": 0.29, "0 to 1.5 eV": 0.21}, "shares_at_the_fermi_level_percent": {"Ge 4p": 40, "Sr 4d": 25, "Cu 3d": 3, "Zn 3d": 2, "Ge 4s": 2, "the rest": 28}, "states_at_the_fermi_level_per_eV_per_atom_of_its_element": {"Sr 4d": 0.34, "Cu 3d": 0.084, "Zn 3d": 0.012, "Ge 4s": 0.014, "Ge 4p": 0.37}}, "structure": {"cell": {"a": 4.268, "c": 10.717}, "sites": [["Sr", "2g", 0, 0.5, 0.2485], ["Cu", "1a", 0, 0, 0], ["Zn", "1c", 0.5, 0.5, 0.5], ["Zn", "1d", 0, 0, 0.5], ["Zn", "2g", 0, 0.5, 0.8735], ["Ge", "1b", 0.5, 0.5, 0], ["Ge", "2g", 0, 0.5, 0.637]], "relaxed_in": "r²SCAN", "starting_structure": "a calculated one from the Alexandria database"}, "ground_state": {"method": "r²SCAN", "program": "our DFT code", "energy_above_hull_meV_per_atom": 47, "magnetic_order": "none"}, "notes_on_the_results": {"notes": ["Within 1.5 eV of the Fermi level the density of states, per eV and atom and averaged over about 0.1 eV, is highest (0.45) at the lower end of that range. Within 1.5 eV of the Fermi level it is lowest (0.13) at +0.90 eV."]}, "run_times": {"this_property": ["Our DFT code, r²SCAN single point with density of states, 2 runs (10 atoms, 256 k-points, 1,350-point k-mesh for the density of states): 29 to 30 s each on 16 vCPUs (AMD EPYC).", "Of these, the runs added for the analysis of the shells (methods run: r²SCAN) used 8.0 vCPU-minutes.", "Of these, the runs added for the analysis of the Fermi level (methods run: r²SCAN) used 7.7 vCPU-minutes.", "A calculation may also rest on runs that weren't added for it."]}}